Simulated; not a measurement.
{"material": "amorphous SiO₂/largely crystalline HfO₂ with an oxide layer of 50% Dy and 50% Po", "family": "dipole layers between amorphous silica and largely crystalline hafnia", "design": {"dopant": "Dy", "codopant": "Po", "share": 50}, "added_cations_1e14_per_cm2": {"Dy": 3.63, "Po": 3.63}, "method": "Learned potentials made this structure. NEP89 quenched the two films, and PET-MAD relaxed them, and then, with every mass set to 25 u, melted the middle of the stack at 5000 K, held it at 3200 K for 4.5 ps, cooled it to 1400 K in 9 ps and then to 100 K, and relaxed it. r²SCAN in our DFT code at 500 eV (PAW, Γ point, dipole correction) then relaxed it for up to 12 steps, towards 0.12 eV/Å. Atoms tagged 0 stayed where the potentials put them, and those tagged 2 moved as one body. The undoped stacks' and crystalline oxides' values were calculated beforehand in our DFT code, with the same PAW files. A threshold shift is the vacuum step of a blank, which is the same stack with a layer of HfO₂, less this stack's. The learned potential is poor for open 4f shells, so it melted Y in place of Dy, and only the DFT relaxation tells the two apart. There Dy is trivalent, with its 4f electrons held in the core, so their levels are left out of the gap.", "check_against_measurements": "This method missed its check: for six elements, differences between mean shifts were 0.32 V off, where 0.25 was allowed and predicting no change gives 0.44. That supports a large change's direction, and not its size. The other quantities are unchecked. Measured with Dy alone, in other stacks: about −0.25 V from a 1 nm cap, of which an unknown share reached the interface (Van Elshocht et al., Journal of Vacuum Science and Technology B 27, 209, 2009). No measured shift was compared for Po.", "limits": "There is no silicon channel, gate metal or fixed charge, and the layer was put at the interface by hand. The potentials have no explicit long-range electrostatics. PET-MAD's energies favour large dipoles more than r²SCAN's do, so it probably exaggerates differences between layers. The slab's free faces can set its gap. The melt's height is fixed by an assumed volume for each oxide, which the added thickness mostly repeats.", "note": "This is one small glass. Its step scatters from glass to glass by 0.6 to 1.2 V, depending on the layer, so only the mean of many is a prediction. A state's shares are as our DFT code divides it among the atoms, and another division would give other shares.", "caution": "Some of these results are doubtful; see the notes after them.", "zero_of_the_shifts": "The blank only adds HfO₂ to HfO₂, which should shift nothing, yet its vacuum step lies 0.26 ± 0.05 V from that of the stack with no layer, for an unknown cause. So the zero of these shifts is unsure by about that much, and those from the blank were mostly more negative than the measured ones.", "threshold_shift_of_all_cells_V": {"mean": -0.681, "standard_error": 0.073, "cells": 126, "mean_from_the_stack_with_no_layer": -0.402}, "r2SCAN": {"vacuum_step_hafnia_less_silica_eV": -0.914, "slab_gap_eV": 3.482, "highest_filled_state_shares": {"O": 0.86, "Si": 0.0, "Hf": 0.04, "Dy": 0.01, "Po": 0.1}, "lowest_empty_state_shares": {"O": 0.52, "Si": 0.03, "Hf": 0.02, "Dy": 0.02, "Po": 0.42}, "threshold_shift_V": -1.471, "largest_force_left_eV_per_angstrom": 0.142, "dopants": {"Dy": {"effective_coordination_number": 5.72, "oxygen_bond_angstrom": 2.292, "share_of_its_oxygens_on_Si": 0.26, "share_of_its_oxygens_on_Hf": 0.78}, "Po": {"effective_coordination_number": 4.44, "oxygen_bond_angstrom": 2.114, "share_of_its_oxygens_on_Si": 0.26, "share_of_its_oxygens_on_Hf": 0.74}}, "Si_O_Si_bridges": 42, "oxygens_on_one_Si": 12, "O_O_bonds": 0}, "structure_from_the_learned_potentials": {"cell_angstrom": [10.5, 10.5, 29.0], "elements": "O Si Si Si O O O Si O O O Si Si O Si O Si Si Si O Si O O Si O O O Si Si O O O O O Si O O Si O O Si O O O O Si O O Si O O O O Si O Si O O O Si Si O O Si O O O O O O O O Hf O O Hf O O O O Hf O O Hf Hf O Hf O O O Hf O Hf O O O O O Hf O Hf O O O Hf O O Hf O O Hf Hf O O Hf O O O O Hf Hf O O O O Hf O Hf O O Hf O O O Hf O O O Hf O Hf O O Hf O Dy Po Dy O Po O Po O O Po Dy O O Dy O O O O O O O", "tags": "1110001111100100011011100101100111000101100000110010101100000111001000012121221112122112221111122121211122121111212222112211112222121122222211211111111111111111111111", "positions_angstrom": [[2.948, 3.459, 12.029], [4.003, 4.397, 11.228], [6.734, 6.988, 9.053], [1.159, 3.825, 5.812], [6.919, 7.622, 5.828], [6.469, 1.469, 6.049], [9.896, 4.41, 9.816], [8.286, 4.403, 10.194], [1.633, 7.477, 12.32], [7.605, 0.39, 10.973], [6.538, 7.559, 10.564], [8.874, 3.632, 6.137], [10.361, 4.846, 8.313], [3.825, 3.953, 14.458], [3.841, 4.795, 5.616], [1.033, 4.197, 7.399], [7.846, 0.888, 6.726], [8.271, 1.242, 9.726], [3.291, 9.813, 10.033], [4.77, 3.497, 5.217], [1.294, 0.996, 14.886], [9.87, 0.904, 9.901], [4.623, 6.216, 15.422], [8.081, 8.376, 6.711], [1.217, 0.791, 8.049], [8.61, 7.282, 14.157], [1.856, 8.238, 7.229], [3.773, 7.508, 14.893], [0.527, 10.455, 9.222], [8.982, 2.022, 6.431], [10.392, 9.069, 8.681], [3.987, 3.956, 9.688], [7.994, 4.703, 11.798], [5.365, 4.04, 16.616], [2.26, 1.358, 6.946], [3.602, 4.779, 7.215], [3.718, 9.927, 8.439], [5.084, 4.689, 15.177], [2.317, 4.683, 5.023], [7.89, 2.816, 9.919], [3.124, 2.861, 13.52], [7.567, 8.204, 8.271], [1.594, 2.268, 5.797], [10.159, 4.002, 5.186], [4.715, 6.122, 5.294], [6.066, 3.047, 6.1], [5.49, 3.99, 11.764], [4.112, 0.482, 10.741], [0.318, 7.854, 7.705], [0.245, 6.421, 8.478], [3.583, 8.382, 10.708], [8.157, 9.908, 6.17], [4.144, 7.712, 13.267], [4.162, 3.597, 8.157], [10.242, 5.581, 16.23], [6.828, 3.982, 12.718], [7.372, 3.883, 5.576], [3.384, 2.216, 7.758], [7.768, 0.681, 8.312], [3.17, 9.232, 7.063], [5.41, 7.195, 6.304], [3.667, 5.931, 11.412], [7.476, 5.519, 9.343], [3.169, 7.392, 11.944], [5.585, 6.609, 7.819], [2.811, 0.039, 6.17], [1.697, 10.13, 10.276], [9.612, 7.793, 6.584], [8.996, 4.578, 7.46], [4.389, 8.449, 6.372], [5.712, 3.369, 7.672], [6.374, 4.716, 14.103], [4.296, 0.064, 23.548], [0.674, 10.432, 13.766], [5.768, 0.065, 22.163], [3.211, 10.399, 19.794], [3.003, 8.821, 23.92], [8.288, 7.063, 21.969], [4.57, 8.715, 15.694], [8.356, 0.077, 14.333], [4.56, 0.049, 14.915], [8.292, 3.564, 21.97], [7.129, 8.854, 20.261], [4.296, 3.564, 23.551], [6.88, 5.317, 22.454], [4.876, 0.499, 18.946], [0.388, 5.347, 18.168], [5.763, 7.065, 22.161], [0.197, 1.814, 23.971], [0.196, 8.815, 23.973], [6.075, 1.885, 18.019], [6.762, 6.983, 18.295], [8.57, 3.505, 19.907], [7.27, 3.534, 18.431], [9.618, 5.276, 19.777], [3.043, 0.065, 21.962], [5.444, 8.813, 23.976], [1.862, 8.803, 20.353], [9.548, 3.564, 23.551], [4.271, 5.597, 19.332], [1.63, 5.319, 22.449], [2.248, 1.85, 20.188], [9.443, 7.132, 18.089], [1.816, 3.813, 18.248], [1.633, 1.816, 22.448], [0.512, 7.068, 22.158], [10.021, 8.8, 16.102], [6.883, 1.814, 22.456], [4.827, 3.18, 19.004], [9.746, 1.857, 19.966], [8.606, 0.072, 16.366], [8.231, 7.095, 19.805], [5.768, 3.565, 22.164], [7.071, 5.313, 20.297], [1.632, 8.817, 22.446], [0.517, 0.066, 22.157], [0.194, 5.316, 23.974], [5.441, 5.316, 23.977], [1.745, 6.846, 18.261], [3.106, 3.734, 19.796], [9.546, 7.065, 23.55], [8.294, 0.058, 21.97], [4.156, 8.551, 19.288], [7.342, 0.204, 18.177], [1.878, 5.31, 20.403], [8.484, 0.141, 19.878], [3.041, 3.567, 21.967], [9.551, 0.062, 23.55], [8.254, 5.317, 23.924], [8.257, 1.817, 23.925], [8.516, 7.199, 16.17], [3.001, 5.321, 23.92], [5.849, 10.071, 13.13], [9.754, 3.516, 17.795], [6.881, 8.815, 22.454], [3.036, 7.074, 21.964], [0.515, 3.567, 22.158], [3.004, 1.818, 23.919], [4.293, 7.066, 23.549], [5.444, 1.814, 23.976], [2.968, 7.047, 19.843], [1.989, 0.01, 18.248], [8.254, 8.814, 23.927], [5.979, 5.065, 18.372], [7.422, 8.881, 16.358], [0.752, 1.831, 18.302], [8.888, 3.792, 15.952], [7.3, 8.258, 12.52], [7.27, 2.464, 13.015], [5.688, 1.184, 11.871], [1.68, 2.38, 14.069], [9.399, 0.567, 12.73], [4.155, 1.577, 13.462], [2.204, 7.566, 15.086], [0.452, 8.814, 18.249], [5.83, 9.06, 18.009], [9.625, 8.819, 19.94], [9.755, 0.097, 18.109], [0.394, 8.074, 13.975], [7.173, 1.778, 20.327], [5.421, 0.881, 16.359], [7.645, 5.32, 16.535], [2.664, 0.351, 15.39], [9.325, 9.124, 12.244], [7.833, 2.001, 16.459], [0.144, 1.335, 15.966]]}, "structure_after_r2SCAN": {"cell_angstrom": [10.5, 10.5, 29.0], "elements": "O Si Si Si O O O Si O O O Si Si O Si O Si Si Si O Si O O Si O O O Si Si O O O O O Si O O Si O O Si O O O O Si O O Si O O O O Si O Si O O O Si Si O O Si O O O O O O O O Hf O O Hf O O O O Hf O O Hf Hf O Hf O O O Hf O Hf O O O O O Hf O Hf O O O Hf O O Hf O O Hf Hf O O Hf O O O O Hf Hf O O O O Hf O Hf O O Hf O O O Hf O O O Hf O Hf O O Hf O Dy Po Dy O Po O Po O O Po Dy O O Dy O O O O O O O", "tags": "1110001111100100011011100101100111000101100000110010101100000111001000012121221112122112221111122121211122121111212222112211112222121122222211211111111111111111111111", "positions_angstrom": [[2.939, 3.534, 11.931], [4.015, 4.468, 11.165], [6.731, 6.985, 9.038], [1.159, 3.825, 5.812], [6.919, 7.622, 5.828], [6.469, 1.469, 6.049], [9.907, 4.403, 9.814], [8.291, 4.406, 10.157], [1.678, 7.327, 12.321], [7.677, 0.374, 10.954], [6.517, 7.555, 10.531], [8.874, 3.632, 6.137], [10.361, 4.846, 8.313], [3.711, 3.969, 14.368], [3.841, 4.795, 5.616], [1.033, 4.197, 7.399], [7.846, 0.888, 6.726], [8.292, 1.236, 9.712], [3.315, 9.888, 10.048], [4.77, 3.497, 5.217], [1.374, 0.876, 14.648], [9.897, 0.929, 9.843], [4.591, 6.181, 15.44], [8.081, 8.376, 6.711], [1.217, 0.791, 8.049], [8.468, 7.322, 13.98], [1.856, 8.238, 7.229], [3.778, 7.522, 14.95], [0.544, 10.448, 9.208], [8.982, 2.022, 6.431], [10.392, 9.069, 8.681], [3.91, 4.052, 9.636], [7.994, 4.728, 11.747], [5.457, 3.917, 16.359], [2.26, 1.358, 6.946], [3.602, 4.779, 7.215], [3.718, 9.927, 8.439], [5.018, 4.677, 15.024], [2.317, 4.683, 5.023], [7.902, 2.81, 9.906], [3.132, 2.845, 13.372], [7.567, 8.204, 8.271], [1.594, 2.268, 5.797], [10.159, 4.002, 5.186], [4.715, 6.122, 5.294], [6.066, 3.047, 6.1], [5.5, 3.948, 11.581], [4.138, 0.599, 10.668], [0.318, 7.854, 7.705], [0.245, 6.421, 8.478], [3.607, 8.495, 10.804], [8.157, 9.908, 6.17], [4.13, 7.802, 13.334], [4.162, 3.597, 8.157], [10.246, 5.937, 15.737], [6.778, 4.032, 12.599], [7.372, 3.883, 5.576], [3.384, 2.216, 7.758], [7.768, 0.681, 8.312], [3.17, 9.232, 7.063], [5.41, 7.195, 6.304], [3.835, 6.011, 11.44], [7.484, 5.517, 9.304], [3.219, 7.43, 11.981], [5.585, 6.609, 7.819], [2.811, 0.039, 6.17], [1.701, 10.166, 10.288], [9.612, 7.793, 6.584], [8.996, 4.578, 7.46], [4.389, 8.449, 6.372], [5.712, 3.369, 7.672], [6.235, 4.822, 13.907], [4.425, 0.268, 23.189], [0.847, 10.205, 13.603], [5.898, 0.269, 21.804], [3.282, 10.614, 19.456], [3.133, 9.026, 23.561], [8.418, 7.267, 21.609], [4.586, 8.725, 15.731], [8.44, 0.06, 13.956], [4.622, -0.025, 14.71], [8.421, 3.768, 21.611], [7.22, 9.066, 19.869], [4.426, 3.769, 23.191], [7.01, 5.521, 22.095], [4.904, 0.761, 18.562], [0.466, 5.564, 17.688], [5.893, 7.27, 21.802], [0.326, 2.018, 23.612], [0.326, 9.02, 23.614], [6.108, 2.117, 17.619], [6.943, 7.2, 17.893], [8.694, 3.679, 19.575], [7.431, 3.665, 18.068], [9.774, 5.395, 19.355], [3.172, 0.27, 21.603], [5.573, 9.017, 23.617], [1.918, 8.996, 19.968], [9.677, 3.768, 23.192], [4.355, 5.846, 18.826], [1.759, 5.523, 22.09], [2.335, 2.069, 19.803], [9.556, 7.276, 17.784], [1.924, 4.029, 17.859], [1.763, 2.021, 22.088], [0.642, 7.272, 21.799], [9.976, 8.917, 15.816], [7.013, 2.019, 22.097], [5.007, 3.442, 18.786], [9.885, 2.071, 19.569], [8.665, 0.222, 16.029], [8.365, 7.323, 19.461], [5.897, 3.77, 21.804], [7.183, 5.523, 19.906], [1.762, 9.021, 22.087], [0.646, 0.27, 21.798], [0.324, 5.52, 23.614], [5.571, 5.52, 23.617], [1.803, 7.067, 17.938], [3.202, 3.945, 19.424], [9.675, 7.269, 23.191], [8.424, 0.263, 21.611], [4.279, 8.794, 19.085], [7.416, 0.472, 17.832], [2.038, 5.514, 20.061], [8.582, 0.353, 19.516], [3.17, 3.771, 21.607], [9.68, 0.267, 23.19], [8.384, 5.521, 23.565], [8.386, 2.021, 23.566], [8.424, 7.378, 16.001], [3.13, 5.525, 23.561], [5.858, 10.071, 12.988], [9.908, 3.722, 17.252], [7.011, 9.019, 22.094], [3.166, 7.278, 21.605], [0.645, 3.771, 21.799], [3.134, 2.022, 23.56], [4.422, 7.271, 23.19], [5.574, 2.019, 23.617], [3.077, 7.247, 19.488], [2.045, 0.183, 17.916], [8.384, 9.018, 23.567], [6.134, 5.239, 18.066], [7.404, 9.11, 16.036], [0.841, 2.024, 17.908], [8.85, 3.973, 15.556], [7.401, 8.392, 12.386], [7.191, 2.531, 12.96], [5.779, 1.22, 11.804], [1.696, 2.244, 13.777], [9.709, 0.362, 12.495], [4.239, 1.634, 13.331], [2.214, 7.542, 15.148], [0.562, 9.007, 17.937], [5.919, 9.295, 17.767], [9.714, 9.003, 19.608], [9.825, 0.272, 17.778], [0.385, 7.767, 13.995], [7.319, 1.971, 20.01], [5.54, 0.922, 16.014], [7.611, 5.433, 16.249], [2.756, 0.355, 15.23], [9.502, 8.98, 11.991], [7.92, 2.188, 15.989], [0.174, 1.307, 15.624]]}, "notes_on_the_results": {"known_limit": "Where our DFT code holds a lanthanide's 4f shell in the core, it uses pslibrary's PAW files with an added f projector. That projector was set by agreement with VASP, so a repeat in VASP isn't wholly independent. "}, "run_times": ["melt and quench of 2 cells with the learned potential PET-MAD, 64 runs (166 atoms): 2,064 to 7,037 s each on 4 vCPUs (AMD EPYC, Intel Xeon).", "r²SCAN relaxation in our DFT code, 128 runs (166 atoms): 518 to 2,985 s each on 16 vCPUs (AMD EPYC, Intel Xeon).", "HSE06 single point in our DFT code, 4 runs (166 atoms): 875 to 1,582 s each on 16 vCPUs (AMD EPYC, Intel Xeon)."]}